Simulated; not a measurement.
{"step": "Co(CO)3* → Co(CO)2* + CO*", "face": "CoSi₂(111)", "about": "Part of a network of reactions for the thermal atomic layer deposition of CoSi2 on itself. The slab was cut from the crystal at rev-vdW-DF2's lattice (a = 5.349 Å), and is 10.7 Å thick, with its lowest 50% of atoms held and Si outermost. In rev-vdW-DF2 it had the lowest surface energy of 18 endings of 9 low-index faces that aren't polar, each in its smallest cell, at chemical potentials midway between those of the film's equilibria with its two neighbouring solids. In rev-vdW-DF2's tests of this slab with Cl, CO and an adatom, a finer k-mesh than the energies' moved an energy of adsorption by up to 0.02 eV (1.6%), a wider cell (where the site was the same) by 0.01 eV (1.2%), and more held layers by 0.09 eV (7.5%), where the percentages are of those energies' mean size.", "method": "Plane-wave PAW DFT in our DFT code. rev-vdW-DF2 made the structures and vibrations, from starts that learned potentials proposed, and r²SCAN+rVV10, optB88-vdW and RPBE are single points on those structures. optB88-vdW is close kin to rev-vdW-DF2, so their agreement shows little, and RPBE has no dispersion, so it binds large fragments too weakly. A star marks what is adsorbed. Each fragment is alone in its cell on a clean face, where a film that grows is crowded and rough. Energies are electronic, with no zero-point energy unless they say so. The slab is Co36Si72, with its lowest 54 atoms held, in a cell of 1.12 nm² by 27.5 Å, with a dipole correction. Its k-mesh is 2×2 shifted for structures and 3×3 shifted for energies, which are extrapolated from a Gaussian smearing of 0.2 eV. Each energy had a search for lower electronic states. rev-vdW-DF2's also tested for a magnet, and the other methods have spin only where it found one. Wavenumbers are with the slab held still, so by the reduced mass the stretch of a bond to one of its atoms is too low, by up to about half where that atom is much the lighter. Reactants and products are each at their lowest found, and apart, from runs that aren't among those timed here. Atoms count as bonded within 1.22 times the sum of their covalent radii plus 0.1 Å, and hollows of different stacking aren't told apart.", "search": "The learned potential PET-MAD began 18 scans and 40 guesses with the bonds half made, and refined the lowest, which it also tried at 24 other places. Another learned potential climbed from 32 copies of the lowest tops. A second search began from a low pose of Co(CO)3* that DFT had relaxed, and DFT also tried pulling that apart. DFT tried 2 of the lowest paths, and a lower one may exist. Moves between sites and conformers are taken to be faster than the step. One calculator jumped between all these structures, which is the likely cause of any warning on its trajectory's energy.", "known_errors": ["Against 15 barriers of small molecules on Ru, Rh, Ir and NiAl, derived from measurements (three are those of functionals that match molecular beams, one of them RPBE), the mean absolute error was 0.41 eV (46% of the mean size) in rev-vdW-DF2, 0.50 (55%) in r²SCAN+rVV10, 0.35 (39%) in optB88-vdW and 0.16 (18%) in RPBE. On average rev-vdW-DF2 put the 7 from the gas 0.56 eV (77%) too low, the 5 splittings on the surface 0.29 eV (31%) too low and the 3 recombinations 0.28 eV (22%) too high. In rev-vdW-DF2, 29 differences between them of over 0.2 eV (0.87 on average) were 58% off, and 86% had the right sign. So rev-vdW-DF2 missed our pass mark (0.2 eV and 25%, with differences under 50% off and 85% right in sign). RPBE met it. Trends between faces are barely tested. No measured case had a halogen, a precursor or a large ligand, or was on Mo or a silicide.", "In all 26 whole reactions that were checked against tabulated enthalpies (of metal halides, carbonyls and RuO₄), all four methods put the way from the gaseous precursor to the film too far uphill, by a mean 1.6 to 1.9 eV a molecule (47% to 57% of the mean size). Their spread doesn't show this error, and how it's shared among the steps is unknown.", "A random 162 steps were searched again on PET-MAD alone, about three times as hard and from another seed. In rev-vdW-DF2 its top was over 0.1 eV lower (about 14% of a typical barrier) in 24, and that much higher in 11. Only 10 of the lower ones were converged saddles that lead to the products, and those were at most 0.5 eV lower.", "As a test of the program alone, VASP made r²SCAN+rVV10 single points on the same structures for 1099 steps of smaller fragments without spin. Its barriers differed from our DFT code's by a mean 0.004 eV (0.6% of their mean size), and by at most 0.03."], "outcome": "On the lowest proposed path DFT found no saddle, and its start relaxed straight to the products. The top is no stationary point: DFT relaxed it with its reacting coordinates held where PET-MAD's path was highest, and with springs on any other bond within the adsorbate that was about to part. Its distances from the slab were held too, as a first relaxation slid away from that point or was otherwise unsound.", "reaction_energy_eV": {"rev-vdW-DF2": -1.07, "r²SCAN+rVV10": -1.4, "optB88-vdW": -0.84, "RPBE": -1.0, "range": "0.56 eV, 52% of their mean size (0.56 eV without RPBE)", "signs": "agree"}, "in_rev-vdW-DF2": {"apart": {"Co(CO)3*": "Co to 1 Co and 3 Si", "Co(CO)2*": "Co to 3 Co and 4 Si; C to 1 Co", "CO*": "C to 1 Co"}, "along_the_path": {"top": {"eV_against_the_top_on_the_structures_mesh": 0.0, "parting_Co1–C4_Å": 2.68, "bonded": "Co to 2 Co and 4 Si; C to 1 Si"}, "after": {"eV_against_the_top_on_the_structures_mesh": -1.0, "parting_Co1–C4_Å": 2.85, "bonded": "Co to 3 Co and 4 Si; C to 1 Co"}}, "at_the_top": {"bonds_to_the_slab_Å": {"Co1–Si(s)": [2.33, 2.5, 2.52, 2.58], "Co1–Co(s)": [2.6, 2.67], "C4–Si(s)": [1.85]}, "own_bonds_Å": {"Co1–C2": 1.76, "C2–O3": 1.16, "C4–O5": 1.16, "Co1–C6": 1.75, "C6–O7": 1.16}, "bader_charge_e": -0.73, "bader_charges_e": {"Co1": 0.23, "C2": 0.88, "O3": -1.09, "C4": 0.54, "O5": -1.06, "C6": 0.88, "O7": -1.1}, "work_function_eV": {"clean": 5.15, "with_it": 5.25}, "d_band_centre_of_the_bonded_atoms_when_clean_eV": -1.26, "largest_move_of_a_slab_atom_Å": 0.12, "wavenumbers_cm-1": "43i 20 48 60 93 106 129 143 163 288 309 341 385 397 471 507 520 541 1940 1968 2002", "structure_Å": "Co1 0.00 0.00 1.00; C2 0.81 0.96 2.23; O3 1.24 1.58 3.10; C4 0.82 -2.43 1.78; O5 1.33 -2.60 2.80; C6 -1.23 -0.66 2.05; O7 -1.99 -1.00 2.86; Si(s) 0.14 -0.08 -1.50; Co(s) 0.14 2.07 -0.68; Co(s) -1.67 -1.20 -0.59; Si(s) 0.18 -2.39 0.04; Si(s) -1.81 1.09 0.01; Si(s) 2.06 1.02 -0.04"}}, "run_times": ["a search for a fragment's poses with the learned potential PET-MAD (115 atoms): 1,668 s on 16 vCPUs (AMD EPYC).", "a search for a step's saddles with the learned potential PET-MAD, 2 runs (115 atoms): 2,590 to 3,346 s each on 16 vCPUs (AMD EPYC, Intel Xeon).", "rev-vdW-DF2 search for a saddle and its ends in our DFT code, with the learned potential PET-MAD choosing the steps, 4 runs (115 atoms): 768 to 3,725 s each on 16 vCPUs (AMD EPYC, Intel Xeon).", "rev-vdW-DF2 relaxation of a slab in our DFT code (108 atoms): 32 s on 16 vCPUs (AMD EPYC).", "rev-vdW-DF2 single point on a slab in our DFT code, with a search for lower electronic states, 3 runs (108 to 115 atoms): 19 to 671 s each on 16 vCPUs (AMD EPYC, Intel Xeon).", "r²SCAN+rVV10 single point on a slab in our DFT code, with a search for lower electronic states, 2 runs (108 to 115 atoms): 115 to 282 s each on 16 vCPUs (AMD EPYC, Intel Xeon).", "optB88-vdW single point on a slab in our DFT code, with a search for lower electronic states, 2 runs (108 to 115 atoms): 45 to 90 s each on 16 vCPUs (AMD EPYC, Intel Xeon).", "RPBE single point on a slab in our DFT code, with a search for lower electronic states, 2 runs (108 to 115 atoms): 34 to 130 s each on 16 vCPUs (AMD EPYC, Intel Xeon).", "searches for saddles and their ends with a learned potential, and not DFT (115 atoms): 33 s on one shared H100.", "rev-vdW-DF2 relaxation of a held top in our DFT code, with the learned potential PET-MAD choosing the steps, 2 runs (115 atoms): 128 to 134 s each on 16 vCPUs (Intel Xeon).", "rev-vdW-DF2 force constants of an adsorbate by finite differences in our DFT code, 2 runs (115 atoms): 374 to 727 s each on 16 vCPUs (Intel Xeon)."]}